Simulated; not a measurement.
{"material": "amorphous Zr₀.₉Sr₀.₁O₁.₉ on monolayer MoTe₂", "family": "amorphous insulators on monolayer channels", "design": {"channel": "MoTe2", "host": "Zr", "guest": "Sr", "share": 0.1, "nitrogen": 0}, "what": "one periodic stack of amorphous Zr₀.₉Sr₀.₁O₁.₉ and monolayer MoTe₂, with two interfaces", "formula": "Mo12Sr5Zr42H8O93Te24", "method": "A stack is periodic, with one perfect trigonal prismatic sheet of 12 formula units between the two faces of a film of the insulator. The film was melted and quenched alone by the learned potential PET-MAD, with every mass set to 25 u, and four hydrogens on each face, which extra anions balance (two H₂O in an oxide). Restraints kept it within 21 Å, the anions apart, and each hydrogen on an anion near its face. That potential, with D3's dispersion, laid the sheet on the film and set the stack's height. Then r²SCAN+rVV10 relaxed its atoms for up to about eight steps at Γ, and r²SCAN at one other k-point lined up the sheet and the film's middle by the potentials at their atoms. The insulator's edges are medians over 6 cells of the glass alone, which PET-MAD quenched and r²SCAN relaxed. They are from PBE0 with 1/ε∞ of exact exchange, in one snapshot of PET-MAD's zero-point and 300 K vibrations. The sheet is cut from the 2H crystal, as r²SCAN+rVV10 relaxes that. Its edges are the free sheet's in HSE06, each moved as spin–orbit coupling moves r²SCAN's. The code is our DFT code, but for the crystal, the spin–orbit shifts and the glass's ε∞, which are VASP's.", "check_against_measurements": {"summary": "This method failed its check, against 20 barriers for holes by photoemission on MoS₂ and WS₂ of one or more layers. A change of insulator was 1.31 eV off (root mean square), where 0.5 was allowed and predicting no change gives 1.28. The values were 1.0 eV off, and the worst, one each of TiO₂ and ZnO, 2.5 eV. Three changes of channel on silica were 0.95 eV off, against 0.57. Six conduction edges by internal photoemission were from 0.4 eV too low to 1.4 eV too high. These figures are from before hydrogen was tethered to the anions in the melt. The channel's gap, which the barrier for electrons subtracts, is unchecked, as are the density, the permittivity and the bonds.", "properties": {}}, "caveats": ["The barriers rest on the dipoles of the film's faces, which the potential and the assumed amount of hydrogen set, and the standard errors leave that out. The potential feels no long-range field, and nothing keeps a film unpolarised. So a stack's barriers are for the film's middle, between faces whose own can differ by 2 eV. An insulator that is grown on a sheet may meet it quite differently, and its screening of the sheet's gap isn't included.", "A stack has a gap if r²SCAN gives it over 0.3 eV at its one k-point. The others are averaged in, and the mean is unsound if they are the majority.", "By our own rule, a cell is partly crystallised if its cations' strongest Bragg peak is over half a perfect crystal's. Glassy ones have 0.15 to 0.4 of it, and some lie between.", "The hybrid's gaps of these glasses can miss those of real films by about 2 eV either way. Silica's is 9.9 eV against a measured 8.9 (Afanas'ev and Stesmans, 2000).", "The quick quench leaves defects in some films, such as molecules of water, or silicon with under four anions."], "this_stack": {"electron_barrier_ev": 1.847, "hole_barrier_ev": 2.352, "r2scan_gap_at_one_k_point_ev": 1.521}, "mean_of_all_stacks": {"electron_barrier_ev": 1.732, "hole_barrier_ev": 2.469, "percent_with_a_gap": 100.0}, "partly_crystallised": false, "strongest_bragg_peak_of_the_cations": 0.217, "closest_pair_across_without_hydrogen": {"atoms": "Te–O", "angstrom": 2.93}, "hydrogens_on_no_anion": 0, "oxygens_with_two_or_more_hydrogens": 0, "quench_ps": 14.4, "structure_from_learned_potential": {"lattice_angstrom": [[12.271, 0.0, 0.0], [-6.135, 10.627, 0.0], [0.0, 0.0, 25.455]], "sites_fractional": [["Mo", 0.1734, 0.661, 0.0661], ["Te", 0.8388, 0.327, 0.9959], ["Te", 0.8409, 0.3278, 0.1367], ["Mo", 0.339, 0.9933, 0.0662], ["Te", 0.0065, 0.6607, 0.9958], ["Te", 0.0073, 0.6612, 0.1375], ["Mo", 0.1718, 0.158, 0.0646], ["Te", 0.8406, 0.8263, 0.9959], ["Te", 0.8397, 0.8271, 0.1367], ["Mo", 0.3404, 0.4941, 0.0639], ["Te", 0.0057, 0.1607, 0.9956], ["Te", 0.0078, 0.1606, 0.1364], ["Mo", 0.5072, 0.8273, 0.0665], ["Te", 0.1721, 0.4941, 0.9947], ["Te", 0.1744, 0.4923, 0.1349], ["Mo", 0.508, 0.3273, 0.0647], ["Te", 0.1723, 0.9913, 0.9945], ["Te", 0.1727, 0.9944, 0.137], ["Mo", 0.6745, 0.6602, 0.0658], ["Te", 0.34, 0.3259, 0.9941], ["Te", 0.339, 0.3258, 0.1328], ["Mo", 0.8399, 0.9936, 0.0664], ["Te", 0.5086, 0.662, 0.995], ["Te", 0.5071, 0.6577, 0.1355], ["Mo", 0.6735, 0.1602, 0.0666], ["Te", 0.3405, 0.8271, 0.996], ["Te", 0.34, 0.8272, 0.1371], ["Mo", 0.8405, 0.4945, 0.0665], ["Te", 0.5065, 0.1586, 0.9955], ["Te", 0.5062, 0.1612, 0.1366], ["Mo", 0.0069, 0.8272, 0.0665], ["Te", 0.675, 0.4945, 0.995], ["Te", 0.6726, 0.4931, 0.1367], ["Mo", 0.0057, 0.3268, 0.0656], ["Te", 0.6734, 0.9934, 0.9959], ["Te", 0.6744, 0.9942, 0.1376], ["Zr", 0.0938, 0.8333, 0.2895], ["Zr", 0.2295, 0.4532, 0.7453], ["Zr", 0.2564, 0.2562, 0.5175], ["O", 0.8828, 0.9588, 0.5173], ["O", 0.3594, 0.7862, 0.3531], ["O", 0.7495, 0.6815, 0.5111], ["O", 0.3562, 0.7503, 0.4787], ["O", 0.8069, 0.4283, 0.6921], ["O", 0.9869, 0.4297, 0.6186], ["O", 0.6517, 0.2523, 0.4848], ["Zr", 0.7313, 0.0847, 0.2923], ["O", 0.6854, 0.8257, 0.8043], ["O", 0.355, 0.6201, 0.2495], ["O", 0.3096, 0.5802, 0.7986], ["O", 0.0908, 0.5486, 0.5053], ["O", 0.521, 0.7723, 0.7272], ["Zr", 0.4402, 0.5072, 0.282], ["O", 0.2593, 0.0038, 0.6282], ["O", 0.0796, 0.4965, 0.3544], ["O", 0.0599, 0.2128, 0.6481], ["O", 0.3755, 0.4597, 0.4996], ["O", 0.8408, 0.5017, 0.5536], ["O", 0.8222, 0.7288, 0.6172], ["Zr", 0.4553, 0.1216, 0.4564], ["Zr", 0.3095, 0.8357, 0.4217], ["O", 0.3728, 0.2447, 0.7992], ["O", 0.7622, 0.926, 0.6677], ["O", 0.8829, 0.1722, 0.5749], ["O", 0.184, 0.0781, 0.5469], ["O", 0.4876, 0.1906, 0.2917], ["O", 0.5037, 0.9815, 0.4566], ["O", 0.1331, 0.6955, 0.4171], ["Zr", 0.2051, 0.1377, 0.7649], ["O", 0.3329, 0.5279, 0.3359], ["O", 0.9271, 0.7914, 0.2584], ["O", 0.4188, 0.4884, 0.7381], ["Zr", 0.5014, 0.6641, 0.7935], ["O", 0.6659, 0.3728, 0.7926], ["O", 0.3342, 0.1993, 0.455], ["Zr", 0.695, 0.9441, 0.7429], ["O", 0.5181, 0.5439, 0.6124], ["O", 0.4534, 0.3709, 0.334], ["Sr", 0.6463, 0.2196, 0.7206], ["O", 0.6394, 0.1501, 0.63], ["O", 0.8772, 0.0401, 0.7744], ["O", 0.2281, 0.7794, 0.2778], ["O", 0.9812, 0.6631, 0.3271], ["O", 0.1054, 0.895, 0.3633], ["O", 0.627, 0.4386, 0.4194], ["O", 0.5782, 0.0045, 0.7612], ["O", 0.5892, 0.7448, 0.4654], ["Zr", 0.0421, 0.7957, 0.7695], ["Zr", 0.0194, 0.1246, 0.3173], ["O", 0.7608, 0.2504, 0.2707], ["O", 0.4233, 0.0766, 0.5403], ["O", 0.8431, 0.9978, 0.2768], ["O", 0.2627, 0.4534, 0.6661], ["O", 0.2405, 0.8762, 0.7563], ["O", 0.9751, 0.0226, 0.3824], ["O", 0.1031, 0.1602, 0.4655], ["Sr", 0.324, 0.3896, 0.4042], ["Zr", 0.3038, 0.1932, 0.2889], ["O", 0.8411, 0.3465, 0.3832], ["Zr", 0.2121, 0.8278, 0.6671], ["Zr", 0.9764, 0.7165, 0.407], ["Zr", 0.019, 0.5842, 0.5684], ["O", 0.0524, 0.7739, 0.5501], ["Zr", 0.4044, 0.4015, 0.6598], ["O", 0.5828, 0.9414, 0.5805], ["O", 0.0592, 0.8415, 0.6916], ["O", 0.7414, 0.038, 0.4763], ["O", 0.8906, 0.9792, 0.8865], ["O", 0.0699, 0.511, 0.2598], ["O", 0.8027, 0.1412, 0.6997], ["O", 0.0631, 0.6567, 0.6438], ["O", 0.5864, 0.4398, 0.5341], ["Zr", 0.7494, 0.071, 0.6225], ["Zr", 0.3887, 0.9529, 0.306], ["O", 0.3487, 0.3461, 0.2446], ["O", 0.626, 0.6095, 0.2789], ["Zr", 0.2363, 0.6205, 0.3129], ["Zr", 0.9822, 0.1813, 0.7201], ["O", 0.1247, 0.1199, 0.2606], ["Zr", 0.9378, 0.143, 0.5039], ["O", 0.3693, 0.0035, 0.3785], ["Zr", 0.1315, 0.0345, 0.42], ["Zr", 0.5196, 0.4035, 0.7765], ["Zr", 0.1657, 0.1089, 0.6329], ["O", 0.148, 0.267, 0.77], ["O", 0.8706, 0.7984, 0.7487], ["O", 0.5492, 0.9865, 0.2731], ["O", 0.2718, 0.7062, 0.703], ["O", 0.4688, 0.6925, 0.5477], ["O", 0.9501, 0.2399, 0.3111], ["Zr", 0.717, 0.4409, 0.4872], ["Zr", 0.8796, 0.8983, 0.8198], ["O", 0.42, 0.9448, 0.6799], ["Zr", 0.4696, 0.0143, 0.6051], ["Zr", 0.8986, 0.8609, 0.6724], ["O", 0.2934, 0.2877, 0.598], ["Zr", 0.8, 0.6447, 0.302], ["O", 0.5645, 0.5545, 0.8209], ["O", 0.9981, 0.9586, 0.6086], ["O", 0.0064, 0.6224, 0.7591], ["Zr", 0.9823, 0.5083, 0.6971], ["Sr", 0.4132, 0.691, 0.6364], ["O", 0.2905, 0.2089, 0.6941], ["Zr", 0.2248, 0.9369, 0.5456], ["O", 0.9185, 0.2765, 0.4604], ["O", 0.4489, 0.8015, 0.8271], ["Zr", 0.7317, 0.1742, 0.4298], ["O", 0.1185, 0.3043, 0.5368], ["O", 0.8143, 0.7068, 0.3736], ["O", 0.0819, 0.9785, 0.804], ["O", 0.0411, 0.3823, 0.7241], ["Zr", 0.2779, 0.5694, 0.5062], ["O", 0.757, 0.4581, 0.3069], ["O", 0.7187, 0.0659, 0.3674], ["Zr", 0.022, 0.4676, 0.4315], ["O", 0.9293, 0.7576, 0.8432], ["Zr", 0.5588, 0.5926, 0.5286], ["Zr", 0.11, 0.3742, 0.6076], ["O", 0.9967, 0.8617, 0.4571], ["O", 0.2048, 0.1812, 0.3562], ["O", 0.0505, 0.0528, 0.7065], ["O", 0.2566, 0.9531, 0.4659], ["Zr", 0.5494, 0.8612, 0.5001], ["O", 0.264, 0.0056, 0.2747], ["O", 0.5823, 0.1974, 0.3928], ["Zr", 0.9073, 0.3908, 0.31], ["O", 0.2976, 0.838, 0.5894], ["Zr", 0.9067, 0.8198, 0.5451], ["O", 0.545, 0.3862, 0.6968], ["O", 0.192, 0.473, 0.4402], ["Sr", 0.7894, 0.8603, 0.4263], ["O", 0.2278, 0.5527, 0.5817], ["Zr", 0.6052, 0.3479, 0.353], ["Sr", 0.708, 0.5003, 0.6253], ["O", 0.8945, 0.5478, 0.4462], ["Zr", 0.3934, 0.8472, 0.7523], ["H", 0.0815, 0.5112, 0.2223], ["H", 0.3742, 0.6742, 0.2194], ["H", 0.5416, 0.203, 0.262], ["H", 0.8395, 0.9259, 0.2594], ["H", 0.7498, 0.4376, 0.7827], ["H", 0.9104, 0.0447, 0.9116], ["H", 0.5204, 0.8768, 0.8406], ["H", 0.864, 0.6714, 0.8479]]}, "structure_after_r2scan": {"lattice_angstrom": [[12.271, 0.0, 0.0], [-6.135, 10.627, 0.0], [0.0, 0.0, 25.455]], "sites_fractional": [["Mo", 0.1685, 0.6053, 0.0655], ["Te", 0.8348, 0.2727, 0.9951], ["Te", 0.8346, 0.2738, 0.1363], ["Mo", 0.3322, 0.9404, 0.0649], ["Te", 0.0014, 0.6063, 0.9949], ["Te", 1.0, 0.6075, 0.1348], ["Mo", 0.1681, 0.1031, 0.0646], ["Te", 0.8337, 0.7736, 0.9939], ["Te", 0.8334, 0.7728, 0.1353], ["Mo", 0.3329, 0.4371, 0.0656], ["Te", 0.0023, 0.1095, 0.9972], ["Te", 0.0012, 0.1059, 0.1356], ["Mo", 0.5023, 0.7739, 0.0658], ["Te", 0.1685, 0.44, 0.9945], ["Te", 0.1695, 0.4395, 0.1372], ["Mo", 0.5035, 0.2743, 0.064], ["Te", 0.1672, 0.9389, 0.9929], ["Te", 0.1658, 0.9386, 0.1367], ["Mo", 0.6687, 0.6049, 0.0647], ["Te", 0.3345, 0.2722, 0.994], ["Te", 0.3343, 0.2678, 0.1342], ["Mo", 0.8317, 0.9388, 0.0651], ["Te", 0.5004, 0.6056, 0.9951], ["Te", 0.5021, 0.6037, 0.1356], ["Mo", 0.6681, 0.1049, 0.0656], ["Te", 0.3348, 0.7732, 0.995], ["Te", 0.3341, 0.7752, 0.1349], ["Mo", 0.8324, 0.439, 0.0651], ["Te", 0.5019, 0.1056, 0.9944], ["Te", 0.501, 0.1074, 0.1355], ["Mo", 0.0015, 0.7752, 0.0645], ["Te", 0.6691, 0.4404, 0.9931], ["Te", 0.6672, 0.439, 0.1363], ["Mo", 0.0028, 0.2768, 0.0662], ["Te", 0.6664, 0.9389, 0.9942], ["Te", 0.6682, 0.9397, 0.137], ["Zr", 0.0973, 0.8485, 0.2904], ["Zr", 0.232, 0.4974, 0.7399], ["Zr", 0.2579, 0.2672, 0.518], ["O", 0.8765, 0.9693, 0.5187], ["O", 0.3606, 0.8007, 0.353], ["O", 0.7482, 0.6847, 0.5133], ["O", 0.3601, 0.7634, 0.4775], ["O", 0.8043, 0.4346, 0.6893], ["O", 0.9942, 0.45, 0.6167], ["O", 0.6528, 0.2673, 0.484], ["Zr", 0.7352, 0.0997, 0.2933], ["O", 0.6924, 0.8377, 0.8014], ["O", 0.3613, 0.6394, 0.2486], ["O", 0.324, 0.6321, 0.7937], ["O", 0.095, 0.5615, 0.507], ["O", 0.5246, 0.7782, 0.7268], ["Zr", 0.4438, 0.5272, 0.2782], ["O", 0.2714, 0.0136, 0.6305], ["O", 0.084, 0.5151, 0.3548], ["O", 0.0634, 0.2261, 0.6475], ["O", 0.3764, 0.4714, 0.499], ["O", 0.836, 0.511, 0.5543], ["O", 0.8233, 0.7435, 0.6184], ["Zr", 0.4578, 0.1328, 0.4555], ["Zr", 0.3109, 0.8485, 0.4213], ["O", 0.3714, 0.2568, 0.8013], ["O", 0.7622, 0.9395, 0.6667], ["O", 0.8779, 0.1852, 0.5763], ["O", 0.1911, 0.0912, 0.5495], ["O", 0.4916, 0.2025, 0.2907], ["O", 0.5047, 0.9939, 0.4551], ["O", 0.1335, 0.7083, 0.4191], ["Zr", 0.204, 0.1617, 0.7659], ["O", 0.3339, 0.5402, 0.334], ["O", 0.9309, 0.8093, 0.2604], ["O", 0.4151, 0.5048, 0.7419], ["Zr", 0.512, 0.6804, 0.7966], ["O", 0.6631, 0.3855, 0.7953], ["O", 0.3354, 0.2107, 0.4557], ["Zr", 0.6937, 0.9566, 0.7415], ["O", 0.5177, 0.5545, 0.6129], ["O", 0.4546, 0.3837, 0.3316], ["Sr", 0.6506, 0.2338, 0.7251], ["O", 0.6222, 0.1495, 0.6363], ["O", 0.8784, 0.0558, 0.7731], ["O", 0.2315, 0.7962, 0.2775], ["O", 0.983, 0.6781, 0.3285], ["O", 0.109, 0.908, 0.365], ["O", 0.6248, 0.4509, 0.4188], ["O", 0.5671, 0.0046, 0.7583], ["O", 0.5958, 0.7621, 0.4651], ["Zr", 0.0448, 0.8078, 0.77], ["Zr", 0.0269, 0.1457, 0.3161], ["O", 0.7595, 0.2652, 0.2744], ["O", 0.424, 0.078, 0.54], ["O", 0.8496, 0.0162, 0.2775], ["O", 0.2629, 0.4617, 0.6657], ["O", 0.238, 0.8615, 0.7549], ["O", 0.9808, 0.0396, 0.3806], ["O", 0.1022, 0.1677, 0.4675], ["Sr", 0.3311, 0.4053, 0.403], ["Zr", 0.3098, 0.2129, 0.2864], ["O", 0.8487, 0.3641, 0.3846], ["Zr", 0.2078, 0.8315, 0.667], ["Zr", 0.9778, 0.732, 0.4082], ["Zr", 0.0144, 0.5994, 0.5662], ["O", 0.048, 0.7855, 0.5471], ["Zr", 0.4032, 0.4143, 0.6619], ["O", 0.5795, 0.9526, 0.5805], ["O", 0.0689, 0.8645, 0.693], ["O", 0.7421, 0.0537, 0.4769], ["O", 0.8808, 0.9876, 0.885], ["O", 0.073, 0.5256, 0.2599], ["O", 0.8002, 0.153, 0.7001], ["O", 0.0523, 0.6711, 0.6425], ["O", 0.5808, 0.4462, 0.5341], ["Zr", 0.7433, 0.0818, 0.6233], ["Zr", 0.3921, 0.9707, 0.306], ["O", 0.3572, 0.3679, 0.2409], ["O", 0.63, 0.6258, 0.2798], ["Zr", 0.2394, 0.6351, 0.3118], ["Zr", 0.9856, 0.1996, 0.7194], ["O", 0.1327, 0.1446, 0.259], ["Zr", 0.9373, 0.1561, 0.5056], ["O", 0.3715, 0.0188, 0.3791], ["Zr", 0.1342, 0.0494, 0.4188], ["Zr", 0.5165, 0.4163, 0.7793], ["Zr", 0.1707, 0.1208, 0.6344], ["O", 0.1496, 0.2912, 0.767], ["O", 0.8757, 0.8115, 0.748], ["O", 0.5536, 0.0017, 0.2751], ["O", 0.2432, 0.6643, 0.705], ["O", 0.4742, 0.708, 0.547], ["O", 0.9549, 0.2591, 0.3106], ["Zr", 0.7154, 0.4564, 0.487], ["Zr", 0.8856, 0.916, 0.8181], ["O", 0.4053, 0.904, 0.6769], ["Zr", 0.4589, 0.016, 0.6078], ["Zr", 0.9019, 0.877, 0.6725], ["O", 0.297, 0.2989, 0.599], ["Zr", 0.803, 0.6612, 0.3032], ["O", 0.5657, 0.5656, 0.8252], ["O", 0.0044, 0.9699, 0.6085], ["O", 0.9947, 0.6315, 0.7578], ["Zr", 0.9805, 0.5213, 0.6954], ["Sr", 0.418, 0.7066, 0.6352], ["O", 0.2941, 0.221, 0.6951], ["Zr", 0.2244, 0.9459, 0.5441], ["O", 0.9215, 0.2908, 0.4618], ["O", 0.4716, 0.8242, 0.8312], ["Zr", 0.7368, 0.1918, 0.4297], ["O", 0.1171, 0.311, 0.5378], ["O", 0.8162, 0.723, 0.375], ["O", 0.0857, 0.995, 0.8022], ["O", 0.0376, 0.3977, 0.7234], ["Zr", 0.2816, 0.5829, 0.5054], ["O", 0.7603, 0.4745, 0.3085], ["O", 0.7267, 0.0803, 0.3687], ["Zr", 0.0258, 0.4836, 0.4319], ["O", 0.9375, 0.7765, 0.8435], ["Zr", 0.558, 0.6021, 0.5298], ["Zr", 0.112, 0.3874, 0.607], ["O", 0.9956, 0.8787, 0.4572], ["O", 0.2104, 0.1964, 0.3552], ["O", 0.0517, 0.0688, 0.7066], ["O", 0.2563, 0.9643, 0.4654], ["Zr", 0.5536, 0.8764, 0.4996], ["O", 0.2651, 0.0225, 0.2766], ["O", 0.5868, 0.2121, 0.3919], ["Zr", 0.911, 0.4077, 0.3105], ["O", 0.2834, 0.8379, 0.5871], ["Zr", 0.9042, 0.8321, 0.5444], ["O", 0.5453, 0.4047, 0.6997], ["O", 0.1936, 0.4845, 0.4399], ["Sr", 0.7917, 0.8829, 0.4222], ["O", 0.2404, 0.5593, 0.5811], ["Zr", 0.6057, 0.3612, 0.3519], ["Sr", 0.7057, 0.5128, 0.6263], ["O", 0.8966, 0.564, 0.4481], ["Zr", 0.3847, 0.826, 0.7557], ["H", 0.0808, 0.5257, 0.2222], ["H", 0.3741, 0.6895, 0.2174], ["H", 0.5558, 0.2174, 0.2648], ["H", 0.8445, 0.9427, 0.2608], ["H", 0.7487, 0.4534, 0.7912], ["H", 0.8945, 0.0497, 0.9109], ["H", 0.5424, 0.9041, 0.8412], ["H", 0.8728, 0.6914, 0.8511]]}, "definitions": "The barrier for holes is the channel's valence edge less the insulator's, and that for electrons is the insulator's conduction edge less the channel's. By our own rule, the glass's valence edge passes over one filled level for every 20 anions, which in oxides usually puts it 0.2 to 0.7 eV under the highest, and with nitrogen can put it further. Its conduction edge passes over up to as many empty levels that are spread over fewer than ten atoms.", "run_times": ["r²SCAN and HSE06 on the channel in our DFT code, 2 runs (3 to 12 atoms): 17 to 235 s each on 16 vCPUs (AMD EPYC, Intel Xeon).", "melt, quench and vibrations of the glass with PET-MAD, 6 runs (99 atoms): 1,407 to 3,397 s each on 4 vCPUs (AMD EPYC).", "r²SCAN relaxation of the glass in our DFT code, 6 runs (99 atoms): 95 to 653 s each on 16 vCPUs (AMD EPYC, Intel Xeon).", "levels of the glass in our DFT code, once with HSE06 and twice with dielectric-dependent PBE0, 6 runs (99 atoms): 239 to 383 s each on 16 vCPUs (AMD EPYC, Intel Xeon).", "melt and quench of the film with PET-MAD, 16 runs (148 atoms): 1,326 to 3,164 s each on 4 vCPUs (AMD EPYC, Intel Xeon).", "relaxation of the sheet on the film with PET-MAD and D3, 16 runs (184 atoms): 489 to 826 s each on 4 vCPUs (AMD EPYC).", "r²SCAN+rVV10 relaxation of the stack in our DFT code, 16 runs (184 atoms): 128 to 544 s each on 16 vCPUs (AMD EPYC, Intel Xeon)."]}